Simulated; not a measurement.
{"formula": "Y4GaC2Bi", "space_group": "P-6m2", "property": "plasma frequency and Fermi velocity", "method": {"name": "r²SCAN", "program": "The DFT code and BoltzTraP2 26.3.1", "known_error": "In our tests on 28 metals, its plasma frequencies missed the measured ones by 13% in the median and were mostly too high, most of all in the magnets Fe and FeSn, at 1.7 and 2.6 times the measured."}, "notes": ["BoltzTraP2 interpolated the bands from 1638 irreducible k-points. The sums over the Fermi surface are at 300 K, without spin–orbit coupling. The plasma frequency is Drude's, unscreened. All electrons are taken to have one mean free path λ, which isn't calculated. Correlations that make electrons heavier are left out."], "structure": {"cell": {"a": 3.646, "c": 15.42}, "sites": [["Y", "2g", 0, 0, 0.3286], ["Y", "2h", "1/3", "2/3", 0.1543], ["Ga", "1a", 0, 0, 0], ["C", "2i", "2/3", "1/3", 0.2475], ["Bi", "1d", "1/3", "2/3", 0.5]], "relaxed_in": "r²SCAN", "starting_structure": "a calculated one from the Open Quantum Materials Database"}, "values": {"plasma_frequency_eV": 4.13, "rms_fermi_velocity_1e5_m_per_s": 8.71, "resistivity_times_mean_free_path_1e-16_ohm_m2": 26.0, "lowest_plasma_frequency_eV": 0.29, "highest_plasma_frequency_eV": 5.05, "resistivity_times_mean_free_path_along_best_axis_1e-16_ohm_m2": 17.4, "resistivity_times_mean_free_path_along_worst_axis_1e-16_ohm_m2": null}, "ground_state": {"method": "r²SCAN", "program": "dft", "energy_above_hull_meV_per_atom": 109, "magnetic_order": "none"}, "notes_on_the_results": {"notes": ["The plasma frequency is 5.05 eV in the ab plane and 0.29 along c, with a root mean square of 4.13. On their own k-mesh, these sums have 0.19 states per eV and atom at the Fermi level.", "The resistivity times λ is 17.4 × 10⁻¹⁶ Ω m² in the ab plane and 4600 along c, with a harmonic mean of 26.0. A product of over 999 isn't given as a value, since it is only rough, and the k-mesh's noise can make it far too low."]}, "run_times": {"this_property": ["r²SCAN single point with band energies, 2 runs (8 atoms, 363 k-points): 29 s (bands at 42 k-points) and 36 s (bands at 111 k-points) on 4 vCPUs (Intel Xeon).", "r²SCAN single point with band energies, 7 runs (8 atoms, 363 k-points): from 18 s (bands at 320 k-points) to 70 s (bands at 1,638 k-points) on 16 vCPUs (Intel Xeon), summing to 3.3 min.", "BoltzTraP2, band interpolation and Boltzmann transport, 5 runs (8 atoms, 5 bands): from 5 s (42 irreducible k-points) to 31 s (1,638 irreducible k-points) on 4 vCPUs (AMD EPYC), summing to 59 s.", "Together these used 62 vCPU-minutes."]}}